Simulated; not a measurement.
{"formula": "AgBiSe2", "space_group": "R-3m", "property": "large polarons", "method": {"name": "r²SCAN, by Fröhlich's model and Feynman's solution of it, from the band masses, the Born charges and the vibrations at Γ", "program": "dft", "known_error": "In our tests on six simple semiconductors and halides, the electrons' coupling lay within 20% of the value that follows from measurements in five (listed by Devreese, arXiv:cond-mat/0004497) and was half of it in CuCl (whose measured phonon we took from memory), and holes, edges of d or f bands and compounds of Pb, Bi or Po weren't tested."}, "notes": ["Spin–orbit coupling is left out. Where the edge is made of the p, d or f levels of Bi or Se, it can change a mass severalfold, and the other values change with the mass.", "Masses are in electron masses, at the polar phonons' energy from each band edge, and α is the Fröhlich coupling. The model leaves out short-range forces, which can trap a carrier whatever its α.", "Here k is in the reciprocal vectors of the cell that is given.", "The remaining notes are on the crystal's structure and ground state.", "A measured crystal that otherwise matches it is reported with a distortion to a lower symmetry, which the calculated one lacks.", "r²SCAN puts Cu's and Ag's filled d levels too high, so such a compound's gap is typically 0.6 to 1.1 eV too narrow, and can close.", "With spin–orbit coupling a gap in r²SCAN is usually too narrow, so it needn't be nearer the real one than the gap without."], "caution": "Some of these results are doubtful; see the notes after them.", "structure": {"cell": {"a": 4.171, "c": 19.793}, "sites": [["Ag", "3a", 0, 0, 0], ["Bi", "3b", 0, 0, 0.5], ["Se", "6c", 0, 0, 0.2538]], "relaxed_in": "r²SCAN", "starting_structure": "a calculated one from the Materials Project"}, "values": {"electron_frohlich_coupling": 0.52, "electron_polaron_binding_meV": 8.9, "electron_polaron_mass_m_e": 0.2, "hole_frohlich_coupling": 0.648, "hole_polaron_binding_meV": 11, "hole_polaron_mass_m_e": 0.29, "mean_longitudinal_polar_phonon_meV": 17}, "ground_state": {"method": "r²SCAN", "program": "dft", "energy_above_hull_meV_per_atom": 0, "magnetic_order": "none"}, "notes_on_the_results": {"notes": ["ε∞ is 18.68 and ε₀ is 83.6, and 1/ε∞ − 1/ε₀, as a mean over directions, is 0.0410. The longitudinal polar modes that screen most lie between 13 and 20 meV.", "Electrons, at the zone-boundary point k = (0, 0, 1.5): the conductivity mass is 0.18, and α uses ⟨√m⟩² = 0.20. Summed over the polar modes, α is 0.52, and with a mean phonon of 17 meV the length √(ħ/2mω) is 33.6 Å. The polaron is bound by 8.9 meV, and its mass is 0.20. With the band's anisotropy, the coupling is taken to add to the polaron's mass as α = 0.57 would in a round band. By direction and band, the masses run from about 0.14 to 0.52 or more, so one mass stands for them only roughly.", "Holes, at a point near k = (0.21, 0.21, 0): the conductivity mass is 0.25, and α uses ⟨√m⟩² = 0.31. Summed over the polar modes, α is 0.65, and with a mean phonon of 17 meV the length √(ħ/2mω) is 26.6 Å. The polaron is bound by 11.2 meV, and its mass is 0.29. With the band's anisotropy, the coupling is taken to add to the polaron's mass as α = 0.83 would in a round band. By direction and band, the masses run from about 0.11 to 0.91 or more, so one mass stands for them only roughly. Another valley, 0.12 eV further from the gap, is left out.", "With so narrow a calculated gap, ε∞ and a light band's mass can be far off, and the polarons' values with them.", "Spin–orbit coupling more than halves the gap in r²SCAN, so these values, which leave it out, may be far off.", "The remaining notes are on the crystal's structure and ground state.", "Learned potentials relaxed some other structures of this formula and put them higher, and DFT didn't calculate them, so one may still be lower."]}, "run_times": {"this_property": ["r²SCAN DFPT Γ-point phonons, permittivity and Born charges with their ground state (4 atoms, 256 k-points, 864-point k-mesh for the field's response in a reduced basis): 2.2 min on 16 vCPUs (Intel Xeon).", "r²SCAN single point with band energies, 8 runs (4 atoms, 256 k-points): from 5 s (bands at 12 k-points) to 14 s (bands at 197 k-points) on 4 vCPUs (Intel Xeon), summing to 56 s.", "Together these used 39 vCPU-minutes."]}}